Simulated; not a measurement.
{"formula": "CdZnSe2", "space_group": "P3m1", "property": "surface energy and band edges", "of": {"face": "(1 0 -1 2)", "terminations": ["half a plane of Zn, with Se at 1.11 Å beneath it as cut", "half a plane of Zn, with CdSe at 0.75 Å beneath it as cut"]}, "method": {"name": "r²SCAN+rVV10 on a slab, with HSE06 for the band edges that are marked so", "program": "dft", "known_error": "In our tests on ten faces, ionisation energies were on average 0.4 eV off in HSE06 and 0.8 in r²SCAN, and up to 1.1 and 1.7 too low (MgO), and seven faces' affinities 0.3 and 0.4 eV off on average, and up to 0.9 and 1.2; the surface energy is untested."}, "notes": ["The band edges are the crystal's own, and leave out the face's states in the gap, which either side may hold.", "The cut leaves half of one plane on each side, and a face that ends in a whole plane can have very different values.", "The cut breaks 4.9 Cd–Se (2.60 to 2.63 Å) and 4.9 Zn–Se (2.44 to 2.50 Å) bonds per nm², for the two new faces together.", "The slab's two sides differ, so its energy and stress are their means, and any pair of numbers is in the order of the terminations.", "The slab is bare and stoichiometric. A learned potential (PET-OMat) chose its cut and starting positions, from which r²SCAN+rVV10 relaxed it, with its middle held. A reconstruction may have been missed.", "The remaining notes are on the crystal's structure and ground state.", "The gap in r²SCAN+rVV10 is typically 20 to 30% too narrow, by our tests."], "caution": "Some of these results are doubtful; see the notes after them.", "values": {"mean_surface_energy_J_per_m2": 0.63, "ionisation_energy_eV": [6.1, 5.76], "electron_affinity_eV": [4.88, 4.53], "ionisation_energy_hse06_eV": [6.4, 6.06], "electron_affinity_hse06_eV": [4.65, 4.3], "filled_surface_states_above_valence_top_eV": 0.58, "mean_tensile_surface_stress_averaged_over_directions_N_per_m": 0.0, "outer_atoms_move_out_from_slab_middle_A": [{"Zn": -1.38}, {"Zn": -1.34}]}, "structure": {"cell": {"a": 4.13, "c": 6.857}, "sites": [["Cd", "1a", 0, 0, 0], ["Zn", "1b", "1/3", "2/3", 0.492], ["Se", "1a", 0, 0, 0.3836], ["Se", "1b", "1/3", "2/3", 0.8476]], "relaxed_in": "r²SCAN+rVV10", "starting_structure": "a calculated one from the Open Quantum Materials Database", "slab": {"atoms": 72, "thickness_A": 22.3, "surface_cell": {"a": 8.26, "b": 9.91, "gamma": 90.0}}}, "ground_state": {"method": "r²SCAN+rVV10", "program": "dft", "energy_above_hull_meV_per_atom": 29, "magnetic_order": "none"}, "notes_on_the_results": {"notes": ["Relaxing moves Zn atoms by up to 1.4 Å, so the values are of a face that has rearranged, and may no longer end as it was cut.", "Another cut of this face gives 0.71 J/m², as the mean of its two sides.", "The remaining notes are on the crystal's structure and ground state.", "Another structure of this formula, one built by analogy in space group I-42d, lies 25 meV per atom below the crystal."]}, "run_times": {"this_property": ["The learned potential PET-OMat, first guess at the structure, which DFT may not use (4 atoms): 12 s on 4 vCPUs (Intel Xeon).", "The learned potential PET-OMat, screening and relaxations of candidate slabs, 3 runs (at most 128 atoms): from 41 s (1 face) to 2.5 min (12 faces) on 16 vCPUs, summing to 4.0 min.", "r²SCAN+rVV10 relaxation in a fixed cell, 8 runs (cell with vacuum): from 18 s (24 atoms, 12 k-points, 6 steps) to 6.9 min (72 atoms, 9 k-points, 7 steps) on 16 vCPUs, summing to 16 min.", "r²SCAN+rVV10 single point, 15 runs: from 16 s (48 atoms, 4 k-points, cell with vacuum) to 11 min (72 atoms, 42 k-points, cell with vacuum) on 16 vCPUs, summing to 30 min.", "r²SCAN+rVV10 single point, 7 runs: from 11 s (4 atoms, 105 k-points) to 69 s (8 atoms, 168 k-points) on 4 vCPUs (Intel Xeon), summing to 4.3 min.", "r²SCAN+rVV10 single point with band energies, 4 runs (cell with vacuum): from 30 s (24 atoms, 15 k-points, bands at 26 k-points) to 10 min (72 atoms, 12 k-points, bands at 17 k-points) on 16 vCPUs, summing to 15 min.", "r²SCAN+rVV10 single point with band energies, 2 runs (4 atoms, bands at 1 k-point): 6 s (75 k-points) and 8 s (196 k-points) on 4 vCPUs (Intel Xeon).", "HSE06 single point (4 atoms, 196 k-points): 15 s on 16 vCPUs (AMD EPYC).", "HSE06 single point, 4 runs (cell with vacuum): from 19 s (16 atoms, 6 k-points) to 4.5 min (48 atoms, 4 k-points) on 16 vCPUs, summing to 7.7 min.", "Together these used 20 vCPU-hours.", "These runs were for 4 cuts of its faces together."]}}